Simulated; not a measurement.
{"formula": "Ga2Se2S", "space_group": "Cc", "property": "infrared spectrum", "method": {"name": "r²SCAN, from the harmonic vibrations at Γ and the Born charges", "program": "dft", "known_error": "In our tests of r²SCAN on 200 measured infrared and Raman lines of 41 crystals, half of the frequencies were within 1.6% and nine in ten within 7%, soft ones worst, but no intensity was compared with a measurement."}, "notes": ["By symmetry, the optical modes are 13A′ + 14A″, seen in both Raman and infrared spectra.", "Only a few kinds of bond are examined in naming a mode's motion, so it may also stretch others.", "The lines are at their harmonic, transverse frequencies. Stability away from Γ wasn't calculated. Intensities are areas, averaged over directions and for a mole of the formula as it's written. A relative one has the largest as 100. Brackets give the direction of the field that is absorbed. Only the main shares of the kinetic energy are given.", "The remaining notes are on the crystal's structure and ground state.", "The gap in r²SCAN is typically 20 to 30% too narrow, by our tests."], "values": {"infrared_active_lines": 27, "strongest_line_cm-1": 391, "its_intensity_km_per_mol": 261, "total_intensity_km_per_mol": 1217, "highest_polar_longitudinal_frequency_cm-1": 415, "lines": [{"frequency_cm-1": 60, "symmetry": "A′ (⊥ b)", "relative_intensity": 1, "raman_active": true, "kinetic_energy": "Ga 46%, Se 38%, S 16%"}, {"frequency_cm-1": 64, "symmetry": "A″ (∥ b)", "relative_intensity": 0, "raman_active": true, "kinetic_energy": "Ga 44%, Se 43%"}, {"frequency_cm-1": 83, "symmetry": "A″ (∥ b)", "relative_intensity": 2, "raman_active": true, "kinetic_energy": "Ga 51%, Se 41%"}, {"frequency_cm-1": 84, "symmetry": "A′ (⊥ b)", "relative_intensity": 10, "raman_active": true, "kinetic_energy": "S 41%, Ga 34%, Se 26%"}, {"frequency_cm-1": 91, "symmetry": "A″ (∥ b)", "relative_intensity": 0, "raman_active": true, "kinetic_energy": "Se 43%, Ga 31%, S 26%"}, {"frequency_cm-1": 95, "symmetry": "A′ (⊥ b)", "relative_intensity": 10, "raman_active": true, "kinetic_energy": "Se 40%, Ga 32%, S 28%"}, {"frequency_cm-1": 107, "symmetry": "A′ (⊥ b)", "relative_intensity": 0, "raman_active": true, "kinetic_energy": "Se 52%, Ga 42%"}, {"frequency_cm-1": 121, "symmetry": "A″ (∥ b)", "relative_intensity": 0, "raman_active": true, "kinetic_energy": "Ga 49%, Se 45%"}, {"frequency_cm-1": 122, "symmetry": "A′ (⊥ b)", "relative_intensity": 6, "raman_active": true, "kinetic_energy": "Se 44%, Ga 39%, S 17%"}, {"frequency_cm-1": 132, "symmetry": "A″ (∥ b)", "relative_intensity": 0, "raman_active": true, "kinetic_energy": "S 61%, Se 33%"}, {"frequency_cm-1": 138, "symmetry": "A″ (∥ b)", "relative_intensity": 8, "raman_active": true, "kinetic_energy": "Ga 54%, Se 30%, S 15%"}, {"frequency_cm-1": 171, "symmetry": "A′ (⊥ b)", "relative_intensity": 12, "raman_active": true, "kinetic_energy": "Se 40%, Ga 40%, S 20%"}, {"frequency_cm-1": 208, "symmetry": "A″ (∥ b)", "relative_intensity": 1, "raman_active": true, "kinetic_energy": "Se 60%, Ga 35%"}, {"frequency_cm-1": 209, "symmetry": "A′ (⊥ b)", "relative_intensity": 76, "raman_active": true, "kinetic_energy": "Se 52%, Ga 47%"}, {"frequency_cm-1": 214, "symmetry": "A″ (∥ b)", "relative_intensity": 4, "raman_active": true, "kinetic_energy": "Se 57%, Ga 39%"}, {"frequency_cm-1": 216, "symmetry": "A′ (⊥ b)", "relative_intensity": 22, "raman_active": true, "kinetic_energy": "Se 63%, Ga 33%"}, {"frequency_cm-1": 217, "symmetry": "A″ (∥ b)", "relative_intensity": 46, "raman_active": true, "kinetic_energy": "Se 67%, Ga 30%"}, {"frequency_cm-1": 219, "symmetry": "A″ (∥ b)", "relative_intensity": 0, "raman_active": true, "kinetic_energy": "Se 60%, Ga 32%"}, {"frequency_cm-1": 219, "symmetry": "A′ (⊥ b)", "relative_intensity": 2, "raman_active": true, "kinetic_energy": "Se 60%, Ga 32%"}, {"frequency_cm-1": 231, "symmetry": "A′ (⊥ b)", "relative_intensity": 29, "raman_active": true, "kinetic_energy": "Ga 55%, Se 44%"}, {"frequency_cm-1": 233, "symmetry": "A′ (⊥ b)", "relative_intensity": 59, "raman_active": true, "kinetic_energy": "Ga 57%, Se 43%"}, {"frequency_cm-1": 233, "symmetry": "A″ (∥ b)", "relative_intensity": 3, "raman_active": true, "kinetic_energy": "Ga 58%, Se 41%"}, {"frequency_cm-1": 237, "symmetry": "A″ (∥ b)", "relative_intensity": 4, "raman_active": true, "kinetic_energy": "Ga 69%, Se 30%"}, {"frequency_cm-1": 363, "symmetry": "A″ (∥ b)", "relative_intensity": 1, "raman_active": true, "kinetic_energy": "S 63%, Ga 35%", "motion": "stretches Ga–S"}, {"frequency_cm-1": 368, "symmetry": "A′ (⊥ b)", "relative_intensity": 34, "raman_active": true, "kinetic_energy": "S 61%, Ga 38%", "motion": "stretches Ga–S"}, {"frequency_cm-1": 390, "symmetry": "A′ (⊥ b)", "relative_intensity": 34, "raman_active": true, "kinetic_energy": "S 77%, Ga 22%", "motion": "stretches Ga–S"}, {"frequency_cm-1": 391, "symmetry": "A″ (∥ b)", "relative_intensity": 100, "raman_active": true, "kinetic_energy": "S 77%, Ga 22%", "motion": "stretches Ga–S"}]}, "structure": {"cell": {"a": 11.625, "b": 6.636, "c": 7.375, "beta": 120.89}, "sites": [["Ga", "4a", 0, 0.0615, 0], ["Ga", "4a", 0.1574, 0.3972, 0.4925], ["Se", "4a", 0.0217, 0.4161, 0.1071], ["Se", "4a", 0.3595, 0.3997, 0.1147], ["S", "4a", 0.1965, 0.0894, 0.6265]], "relaxed_in": "r²SCAN", "starting_structure": "a calculated one from the Open Quantum Materials Database"}, "ground_state": {"method": "r²SCAN", "program": "dft", "energy_above_hull_meV_per_atom": 4, "magnetic_order": "none"}, "notes_on_the_results": {"notes": ["The Born charges, as means over directions and each element's atoms, are 2.64 for Ga, −1.74 for Se and −1.80 for S. A line's dipole needn't follow from the mean Born charges, since their principal values run from −2.34 to −0.75 for Se and from −2.77 to −1.16 for S."]}, "run_times": {"this_property": ["r²SCAN DFPT Γ-point phonons, permittivity and Born charges with their ground state (10 atoms, 4×4×4 k-mesh, further k-points of its own for the field's response): 99 s on 16 vCPUs (Intel Xeon)."]}}